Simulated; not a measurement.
{"property": "capture of carriers at a defect's level", "host": "silicon", "formula": "Si", "space_group": "Fd-3m", "defect": "B on a site of Si next to Se on a site of Si", "symbol": "B_Si–Se_Si", "level": "(+1/0)", "series": ["Capture at the levels of B_Si–Se_Si in silicon", "Capture at the (+1/0) level of B_Si in silicon, alone and with a neighbouring defect", "Capture at the (+1/0) level of Se_Si in silicon, alone and with a neighbouring defect"], "method": "Every value is calculated by DFT, and not measured, in our plane-wave PAW DFT code. Each is under its method's name: the screened hybrid HSE06; DD-r²SCAN, which is r²SCAN with a share of 1/ε∞ = 0.089 of unscreened exact exchange; the middle-range hybrid HISS; or plain r²SCAN, whose gap is too narrow. The cell has 216 sites, on r²SCAN's lattice, with a shifted 2×2×2 k-mesh and smooth cutoffs centred on 300 eV (HSE06 and HISS) and 450 eV (DD-r²SCAN and r²SCAN). Each charge's start came from a search of many sites, shapes and spins in r²SCAN and HSE06, on an earlier build. HSE06 relaxed those starts. To find two states that a downhill path joins, one charge's structure is then given the other charge and relaxed. Each method relaxed both states at those spins, and followed each along the line through the minima, with closed shells kept unpolarised. Lower electronic states were searched for at both minima's structures, and not at the other points. The points take a looser SCF tolerance than the default, which moved a test's energy by under 0.2 meV. Where the carrier leaves its orbital on the defect, the difference of the two curves is extended as a straight line. Levels have Kumagai and Oba's correction (Phys. Rev. B 89, 195205), and count from that method's own band edges. Cross-sections follow Alkauskas, Yan and Van de Walle (Phys. Rev. B 90, 075202), on each method's anharmonic curves. All take HSE06's electron–phonon coupling with the bands within 26 meV of the edge, uncorrected for the cell's charge, and a point charge's Sommerfeld factor at HSE06's harmonic mean mass. That analysis is by our own code. There is no spin–orbit coupling, dispersion term, vibrational entropy or narrowing of the gap by vibrations.", "lab_check": {"result": "This kind missed most of the marks that were set before it was compared with measurements. Only its levels passed. The figures are HSE06's, mostly for Si, Ge and GaN, and no gate oxide or silicon nitride was checked.", "levels": "Passed in HSE06 and DD-r²SCAN, and missed in the other two. 55 of 57 were found, and missed by 0.13 eV on average (10% of the gap), and by up to 0.67. DD-r²SCAN's missed by 0.13, HISS's by 0.18 and r²SCAN's by 0.28. Differences within a host missed by 0.14 eV, which is 90% of their mean size, though those over 0.2 eV had the right sign in 93% of pairs. The only three in oxides (Ga₂O₃ and ZnO) were all about 0.4 eV too shallow (34 to 71% of their depth). HSE06's gaps of GaN and AlN are 8% too narrow, and the other hybrids' 5 to 16% too wide. Oxides' gaps may be further off.", "relaxation_energies": "Missed. 20 were too large by 0.17 eV on average (53% of the measured mean), as an offset and not a factor, and the other hybrids' were larger still. In GaN about 0.07 eV of that comes from how the measured ones are defined. Changes within a host were good to 28%, and those over 0.1 eV had the right sign in 96% of pairs. Ten phonon energies were 37% too low, largely as they leave out the ions beyond the cell.", "light": "Missed. All 16 energies were too low, by 0.45 eV on average (17%; DD-r²SCAN's missed by 12% and HISS's by 11%) and by up to 1.3 in ZnO, though changes over 0.2 eV within a host all had the right sign. Ten widths in GaN were within 11% on average, but their order was unreliable.", "cross_sections": "Missed badly. 30 of 44 got a value. The 16 that release under three times their relaxation energy were off by a median factor of 10, and by up to 10⁵. The other 14 were off by a median factor of about 6,000, and by up to 10¹⁰ or more, nearly all too low, as were all 7 at attractive centres.", "barriers": "Missed. The cross-sections' own had a value for only 11, which missed by 0.02 eV on average, or as much as their size. Of the 16 classical barriers on the curves, 8 were under 0.1 eV, and the rest were 0.12 to 2.3 eV. So a high barrier or a small cross-section here doesn't show that the real capture is slow."}, "known_error": "A random sample, of 69 levels of 25 defects, was repeated in HSE06 in a cell about twice as large, at one k-point. In gaps over 2 eV the levels moved by 0.3% of the gap on average, the relaxation energies by 1.5% of their mean and the barriers by 5% of theirs. In narrower gaps those were 1.3%, 7% and 27%, the last mostly in a few cases. Cross-sections typically moved under twofold, but at worst by over 10⁵ (in Ge). By the later, fuller set of those repeats, about one in nine distances between the minima, and one in seven Huang–Rhys factors, moved by 10% or more. Searching 26 crossings in all coordinates changed their barriers by about 20% of their mean, and lowered 5 by over 0.1 eV. In a small cell, VASP's HSE06 repeated 172 sums of the two relaxation energies to 0.3% of their mean in the wider gaps, and to 0.5% in the narrower. In one more it ended in another electronic state, and was 55% higher. A barrier that rests on an extended curve is rough. Searching 61 defects again, with three times the random moves, found a lower state at 7 of their 183 stable charges (4%).", "definitions": "Q is the mass-weighted distance along the straight line from the higher charge's minimum (x = 0) to the lower's (x = 1). A charge's relaxation energy is its energy at the other's structure above its own minimum. Its phonon energy is from the cell's curvature along Q about that minimum, and its Huang–Rhys factor counts the phonons in its relaxation. A barrier on the curves is the least classical energy at which the two states meet, with the carrier at its band's edge. Tunnelling or a crossing off the line can make a real activation energy far lower, and a repulsive centre's field adds to it. Marcus's is (released − λ)²/4λ, for the mean relaxation energy λ, where the two are within twofold. A capture is inverted if it releases more than the final charge's relaxation energy. Light's energies are vertical ones, between the level and that band's edge. They're given where they lie in the gap and both charges keep the carrier on the defect, and don't show that it glows. A width is at half height, for a Gaussian. It takes one vibration along the line for all those in the cell, and so is narrower than they would give wherever soft and stiff ones both take part. A cross-section is for direct capture by many phonons alone, into one final structure, and is the coefficient over √(3kT/m), with the density-of-states mass. It leaves out capture through excited or hydrogen-like states, other vibrations, Auger capture and light, so a real one can be far larger. The carrier is taken to be in its band, though many oxides trap holes by themselves. A host's atom between the sites, with an empty site beside it, has sometimes just swung aside by about 1 Å, with its bonds whole. A small v is a vacancy.", "notes_with_values_in_HSE06_unless_they_name_another_method": ["Some of these results are doubtful; see the notes after them."], "band_gap_eV": {"HSE06": 1.14, "DD-r²SCAN": 1.15, "HISS": 1.42, "r²SCAN": 0.77}, "level_above_valence_band_eV": {"HSE06": 0.87, "DD-r²SCAN": 0.8, "HISS": 1.17, "r²SCAN": 0.54}, "distance_between_the_minima_u½Å": {"HSE06": 0.48, "DD-r²SCAN": 0.45, "HISS": 0.66, "r²SCAN": 0.41}, "longest_move_of_an_atom_Å": {"HSE06": 0.03, "DD-r²SCAN": 0.02, "HISS": 0.09, "r²SCAN": 0.02}, "states": [{"charge": 1, "net_spin_μB": 0, "structure_in_HSE06": "One B lies on a 4-fold site of Si, with 3 Si at 2.08 Å and 1 Se at 2.39 Å. One Se lies on a 4-fold site of Si, with 1 B at 2.39 Å and 3 Si at 2.50 Å. Those two atoms are 2.39 Å apart.", "relaxation_energy_eV": {"HSE06": 0.03, "DD-r²SCAN": 0.03, "HISS": 0.03, "r²SCAN": 0.03}, "phonon_energy_meV": {"HSE06": 33, "DD-r²SCAN": 35, "HISS": 25, "r²SCAN": 36}, "Huang_Rhys_factor": {"HSE06": 0.92, "DD-r²SCAN": 0.87, "HISS": 1.3, "r²SCAN": 0.73}}, {"charge": 0, "net_spin_μB": 1, "structure_in_HSE06": "One B lies on a 4-fold site of Si, with 3 Si at 2.07 Å and 1 Se at 2.36 Å. One Se lies on a 4-fold site of Si, with 1 B at 2.36 Å and 3 Si at 2.53 Å. Those two atoms are 2.36 Å apart.", "relaxation_energy_eV": {"HSE06": 0.03, "DD-r²SCAN": 0.03, "HISS": 0.03, "r²SCAN": 0.03}, "phonon_energy_meV": {"HSE06": 33, "DD-r²SCAN": 34, "HISS": 24, "r²SCAN": 35}, "Huang_Rhys_factor": {"HSE06": 0.9, "DD-r²SCAN": 0.84, "HISS": 1.2, "r²SCAN": 0.71}}], "electron_capture": {"reaction": "B_Si–Se_Si(+1) + e⁻ → B_Si–Se_Si(0)", "centre": "attractive", "energy_released_eV": {"HSE06": 0.27, "DD-r²SCAN": 0.35, "HISS": 0.25, "r²SCAN": 0.24}, "barrier_rests_on_an_extended_curve_in": "HSE06, DD-r²SCAN, HISS and r²SCAN", "barrier_on_the_curves_eV": {"HSE06": 0.77, "DD-r²SCAN": 1.33, "HISS": "0.6 to 1.2, by where the extension begins", "r²SCAN": 0.56}, "Marcus's_barrier_eV": {"HSE06": 0.47, "DD-r²SCAN": 0.85, "HISS": 0.38, "r²SCAN": 0.44}, "emitted_light_eV": {"HSE06": 0.24, "DD-r²SCAN": 0.32, "HISS": 0.22, "r²SCAN": 0.21}, "its_width_at_0_K_eV": {"HSE06": 0.07, "DD-r²SCAN": 0.07, "HISS": 0.06, "r²SCAN": 0.07}, "absorbed_light_that_frees_the_carrier_eV": {"HSE06": 0.3, "DD-r²SCAN": 0.38, "HISS": 0.28, "r²SCAN": 0.26}, "doubts_on_the_cross_section": "In HSE06 the capture releases over three times its relaxation energy, where one vibration gives far too little, and other routes usually take over. An attractive centre often captures much faster through its hydrogen-like states.", "direct_multiphonon_cross_section_at_300_K_cm²": {"HSE06": 9.5e-17, "DD-r²SCAN": 1.1e-18, "r²SCAN": 3e-16}, "its_range_among_the_hybrids_in_decades": 1.9, "in_HSE06": {"coupling_eV_per_u½Å": 0.046, "coupling_taken_at": "B_Si–Se_Si(0)", "Sommerfeld_factor_at_300_K": 7.4, "coefficient_at_300_K_cm³_per_s": 2e-09, "cross_section_cm²": {"150 K": 5.2e-17, "450 K": 2e-16}, "its_activation_energy_near_300_K_eV": 0.04}}, "hole_capture": {"reaction": "B_Si–Se_Si(0) + h⁺ → B_Si–Se_Si(+1)", "centre": "neutral", "energy_released_eV": {"HSE06": 0.87, "DD-r²SCAN": 0.8, "HISS": 1.17, "r²SCAN": 0.54}, "barrier_rests_on_an_extended_curve_in": "HISS", "barrier_on_the_curves_eV": {"HSE06": "over 2.5", "DD-r²SCAN": "over 2.5", "HISS": "over 2.5", "r²SCAN": 2.29}, "Marcus's_barrier_eV": {"HSE06": "over 2.5", "DD-r²SCAN": "over 2.5", "HISS": "over 2.5", "r²SCAN": "over 2.5"}, "emitted_light_eV": {"HSE06": 0.84, "DD-r²SCAN": 0.77, "HISS": 1.14, "r²SCAN": 0.51}, "its_width_at_0_K_eV": {"HSE06": 0.08, "DD-r²SCAN": 0.08, "HISS": 0.07, "r²SCAN": 0.07}, "absorbed_light_that_frees_the_carrier_eV": {"HSE06": 0.9, "DD-r²SCAN": 0.83, "HISS": 1.2, "r²SCAN": 0.56}, "doubts_on_the_cross_section": "In HSE06 the capture releases over three times its relaxation energy, where one vibration gives far too little, and other routes usually take over.", "direct_multiphonon_cross_section_at_300_K_cm²": {"HSE06": "under 1e-24", "DD-r²SCAN": "under 1e-24", "r²SCAN": "under 1e-24"}, "in_HSE06": {"coupling_eV_per_u½Å": 0.0017, "coupling_taken_at": "B_Si–Se_Si(+1)", "Sommerfeld_factor_at_300_K": 1.0}}, "agreement_between_methods": {"the_level_lies": {"in the gap's upper half": "HSE06, DD-r²SCAN, HISS and r²SCAN"}, "the_lower_barrier_on_the_curves_is": {"the electron's": "HSE06, DD-r²SCAN and r²SCAN"}, "the_electron's_capture_is": {"inverted": "HSE06, DD-r²SCAN, HISS and r²SCAN"}, "the_hole's_capture_is": {"inverted": "HSE06, DD-r²SCAN, HISS and r²SCAN"}, "range_of_λ_among_the_hybrids_as_percent_of_its_mean": 5}, "atoms_in_HSE06": {"orbital_that_takes_the_carrier": "By Löwdin's projections at x = 0.5 and one k-point, which can make like atoms differ, it has 12% on Si5 (mostly p), 12% on Si4 (mostly p), 9% on Si6 (mostly p), 9% on B1 (mostly p) and 9% on Se1 (mostly s), and 17% on the half of the atoms that is furthest from the defect.", "bonds_and_near_distances_that_change_most_Å_from_+1_to_0": ["Si5–Se1 2.497 → 2.530", "Si6–Se1 2.497 → 2.530", "Si4–Se1 2.497 → 2.529", "B1–Se1 2.392 → 2.364", "Si5–Si8 2.356 → 2.342", "Si6–Si7 2.356 → 2.342"], "columns": "atom | place at x = 0, in Å from the defect's middle | move to x = 1, in Å | moments at x = 0 and 1, in μB", "nearest_atoms": ["B1 | -0.69 0.69 0.69 | 0.00 0.00 0.00 | 0.00 0.07", "Se1 | 0.69 -0.69 -0.69 | -0.02 0.02 0.02 | 0.00 0.05", "Si1 | 0.64 1.82 1.82 | -0.01 -0.01 -0.01 | 0.00 0.01", "Si2 | -1.82 -0.64 1.82 | 0.01 0.01 -0.01 | 0.00 0.01", "Si3 | -1.82 1.82 -0.64 | 0.01 -0.01 0.01 | 0.00 0.01", "Si4 | -0.64 -2.19 -2.19 | -0.02 -0.01 -0.01 | 0.00 0.09", "Si5 | 2.19 0.64 -2.19 | 0.01 0.02 -0.01 | 0.00 0.09", "Si6 | 2.19 -2.19 0.64 | 0.01 -0.01 0.02 | 0.00 0.09", "Si7 | 0.74 -3.50 1.96 | 0.01 0.00 0.00 | 0.00 0.01", "Si8 | 0.74 1.96 -3.50 | 0.01 0.00 0.00 | 0.00 0.01"]}, "curves_in_HSE06": {"columns": "x | Q in u½Å | the cell's energy in eV above its own minimum, of B_Si–Se_Si(+1) | of B_Si–Se_Si(0). Brackets mark a point that the curve leaves out, as one charge's electrons are changing their state there or before it, and a dash one that wasn't obtained.", "points": ["-8.82 | -4.24 | 2.614 | (2.949)", "-6.57 | -3.16 | 1.411 | (1.719)", "-4.37 | -2.10 | 0.609 | 0.855", "-2.14 | -1.03 | 0.143 | 0.291", "0.00 | 0.00 | 0.000 | 0.029", "0.50 | 0.24 | 0.008 | 0.007", "1.00 | 0.48 | 0.031 | 0.000", "3.18 | 1.53 | 0.305 | 0.139", "5.54 | 2.66 | 0.913 | 0.599", "7.95 | 3.82 | 1.865 | 1.400", "10.48 | 5.04 | 3.221 | 2.603"]}, "host_crystal": {"primitive_cell_Å": ["0.0000 2.7221 -2.7221", "-2.7221 -2.7221 0.0000", "0.0000 2.7221 2.7221"], "supercell_matrix": [[-3, -6, -3], [-3, 0, 3], [-3, 0, -3]], "nearest_image_Å": 16.3, "means_over_directions_in_HSE06": {"optical_permittivity": 11.22, "static_permittivity": 11.2}, "masses_of_one_band_and_valley_in_HSE06": {"electron": {"density_of_states": 0.32, "harmonic_mean": 0.26}, "hole": {"density_of_states": 0.57, "harmonic_mean": 0.22}}}, "notes_on_the_results": {"notes_with_values_in_HSE06_unless_they_name_another_method": ["In HISS an atom ended over 0.25 Å from its start, so the values are for another structure than HSE06's."]}, "run_times": ["HSE06 relaxation and search for lower electronic states in our DFT code, 3 runs (216 atoms): 28 to 37 s each on one H100.", "HSE06 in our DFT code: both charges' relaxations, the points of both curves, and the searches for lower electronic states (216 atoms): 306 s on one H100.", "HSE06 relaxation of the perfect supercell, and band edges in the primitive cell, in our DFT code (216 atoms): 23 s on one H200.", "HSE06 electron–phonon couplings with the band edges in our DFT code (216 atoms): 236 s on one H100.", "DD-r²SCAN in our DFT code: both charges' relaxations, the points of both curves, and the searches for lower electronic states (216 atoms): 622 s on one H100.", "DD-r²SCAN relaxation of the perfect supercell, and band edges in the primitive cell, in our DFT code (216 atoms): 22 s on one H200.", "HISS in our DFT code: both charges' relaxations, the points of both curves, and the searches for lower electronic states (216 atoms): 351 s on one H100.", "HISS relaxation of the perfect supercell, and band edges in the primitive cell, in our DFT code (216 atoms): 29 s on one H100.", "r²SCAN in our DFT code: both charges' relaxations, the points of both curves, and the searches for lower electronic states (216 atoms): 3,523 s on 32 vCPUs (AMD EPYC 9755).", "r²SCAN relaxation of the perfect supercell, and band edges in the primitive cell, in our DFT code (216 atoms): 46 s on 32 vCPUs (AMD EPYC)."]}